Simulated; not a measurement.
{"formula": "CeBi2NpO8", "space_group": "P-1", "property": "magnetic ground state among collinear orders", "method": {"name": "r²SCAN", "program": "dft", "known_error": "On compounds of Ce, Yb and the actinides in our tests, it told rightly whether a magnet has a net moment or is an antiferromagnet in 29 of 41, and gave moments to 30 of 43 that have no magnetic order."}, "notes": ["The moments are spins alone, and a site's is that within a sphere whose radius is about 0.4 of its atom's shortest bond.", "A label such as O2 counts that element's sites, in the structure's order.", "The values with spin–orbit coupling rest on a further run, with no atom moved and the spins started along c. All the others leave it out. A small change in an actinide's spin doesn't show that the coupling matters little.", "A partly filled 5f shell has several states in r²SCAN, and a calculation can end in one that is up to 0.1 eV per atom above the lowest, with another gap and another ranking of the magnetic orders.", "The moments on neptunium are the spins alone, without the orbital moment, which opposes the spin and is usually as large or larger. The real moments on neptunium, and their order, may be quite different, or they may vanish.", "r²SCAN puts the filled 5f levels of neptunium too high and the empty ones too low, so the real gap may be much wider than r²SCAN's, as it was by 1.5 to 2 eV in our tests of three dioxides.", "With spin–orbit coupling a gap in r²SCAN is usually too narrow, so it needn't be nearer the real one than the gap without."], "caution": "Some of these results are doubtful; see the notes after them.", "structure": {"cell": {"a": 3.875, "b": 5.659, "c": 7.721, "alpha": 86.75, "beta": 88.82, "gamma": 86.54}, "sites": [["Ce", "1a", 0, 0, 0], ["Bi", "2i", 0.4969, 0.5322, 0.2447], ["Np", "1b", 0, 0, 0.5], ["O", "2i", 0.0245, 0.2646, 0.7553], ["O", "2i", 0.0258, 0.1891, 0.2829], ["O", "2i", 0.457, 0.7851, 0.4726], ["O", "2i", 0.4916, 0.7607, 0.9965]], "relaxed_in": "r²SCAN", "starting_structure": "a calculated one from the Alexandria database"}, "values": {"magnetic_order": "ferromagnetic", "kind_of_order_is_decided_in_this_method": false, "net_moment_μB_per_formula_unit": 1.0, "magnetisation_T": 0.069, "site_moments_μB": {"Np": 0.98, "O2": -0.05, "O3": -0.06}, "with_spin_orbit": {"sizes_of_spin_moments_μB": {"Np": 0.89}, "net_spin_moment_μB_per_formula_unit": 0.93}, "without_it_on_the_same_k_points": {"sizes_of_spin_moments_μB": {"Np": 0.98}, "net_spin_moment_μB_per_formula_unit": 1.0}, "list_of_orders": [{"order": "parallel spins", "energy_meV_per_magnetic_atom": 0}, {"order": "spins opposed in none of the Np–Np pairs at 3.88 Å, none at 5.66 Å and all at 7.72 Å", "energy_meV_per_magnetic_atom": 0.0}, {"order": "spins opposed in none of the Np–Np pairs at 3.88 Å, all at 5.66 Å and none at 7.72 Å", "energy_meV_per_magnetic_atom": 0.3}, {"order": "spins opposed in none of the Np–Np pairs at 3.88 Å, all at 5.66 Å and all at 7.72 Å", "energy_meV_per_magnetic_atom": 0.3}, {"order": "spins opposed in all of the Np–Np pairs at 3.88 Å, all at 5.66 Å and half at 7.72 Å", "energy_meV_per_magnetic_atom": 3.5}]}, "ground_state": {"method": "r²SCAN", "program": "dft", "energy_above_hull_meV_per_atom": 75}, "notes_on_the_results": {"notes": ["By their coarse meshes of k-points, the list's energies can be several meV off.", "The magnetic order is undecided, since the lowest states are too close to rank with confidence. One of them has opposed spins and no net moment, and the values are for another.", "This is the lowest state found from ten collinear starts. The list's distances and energies, per Np, are from rougher runs with fewer k-points, on the structure relaxed from parallel spins. With the full k-points, and relaxed only where that promised a gain, the best other state lies within 0.1 meV per Np of it. In the rougher runs, an opposed order at +3.8 meV per Np has a gap in r²SCAN that is 0.18 eV wider than parallel spins'. The list leaves out further states, from +3.5 up."]}}